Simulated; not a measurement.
{"formula": "KC3O3", "space_group": "Fddd", "property": "Seebeck coefficient against doping and temperature", "of": {"carriers": "holes"}, "method": {"name": "Boltzmann equation at a constant relaxation time, on r²SCAN's bands with spin–orbit coupling", "program": "The DFT code and BoltzTraP2 26.3.1", "known_error": "In our only tests with gaps over 1 eV in r²SCAN, on three oxides and TiCoSb, whose gaps reach 2.2 eV, it fell short of all 14 measured coefficients, typically by a third."}, "notes": ["BoltzTraP2 interpolated the bands from 27 k-points that symmetry leaves distinct, and misses further points near the edges by about 4 meV.", "Each mass is that of one parabolic band with as many holes and the same conductivity or Seebeck coefficient. Those are of the holes alone, and count the undoped crystal's own among them.", "The values without an axis are for grains of all orientations side by side.", "While one sign of carrier conducts, the coefficient depends on how the relaxation time changes with energy, and not on its length. The second set of values has scattering in proportion to the density of states, which in doped crystals missed measurements by more, nearly always falling short, and sometimes had the wrong sign.", "The highest power factor is sought among the dopings of 10¹⁷ to 10²¹ per cm³ that give the coefficient the carriers' own sign, and leave the Fermi level within 0.5 eV of the gap.", "Doping only moves the Fermi level in the static crystal's bands, which is crude at 10²¹ per cm³. Phonon drag and polarons are left out, and whether the crystal can be so doped or so heated isn't calculated.", "The remaining notes are on the crystal's structure and ground state.", "The gap in r²SCAN is typically 20 to 30% too narrow, by our tests."], "caution": "Some of these results are doubtful; see the notes after them.", "values": {"net_doping_per_cm3": [1e+18, 1e+19, 1e+20, 1e+21], "seebeck_coefficient_microvolt_per_K": {"300 K": [727, 529, 331, 135], "600 K": [769, 570, 372, 170], "900 K": [609, 589, 393, 191]}, "seebeck_coefficient_with_scattering_by_density_of_states_microvolt_per_K": {"300 K": [692, 494, 301, 140], "600 K": [771, 573, 375, 179], "900 K": [633, 591, 395, 193]}, "seebeck_coefficient_by_axis_microvolt_per_K": {"a": {"300 K": [731, 532, 335, 140], "600 K": [770, 571, 372, 169], "900 K": [646, 588, 391, 188]}, "b": {"300 K": [732, 534, 336, 138], "600 K": [766, 567, 368, 164], "900 K": [612, 580, 383, 179]}, "c": {"300 K": [718, 520, 322, 125], "600 K": [772, 573, 375, 176], "900 K": [570, 599, 404, 205]}}, "conductivity_over_relaxation_time_1e18_per_ohm_m_s": {"300 K": [0.0046, 0.046, 0.45, 3.9], "600 K": [0.0032, 0.032, 0.32, 2.9], "900 K": [0.0032, 0.025, 0.25, 2.3]}, "conductivity_over_relaxation_time_by_axis_1e18_per_ohm_m_s": {"a": {"300 K": [0.0047, 0.047, 0.46, 4.0], "600 K": [0.0034, 0.034, 0.33, 3.0], "900 K": [0.0032, 0.026, 0.26, 2.4]}, "b": {"300 K": [0.0045, 0.044, 0.44, 3.9], "600 K": [0.0032, 0.032, 0.31, 2.8], "900 K": [0.003, 0.024, 0.24, 2.2]}, "c": {"300 K": [0.0047, 0.047, 0.46, 3.7], "600 K": [0.0032, 0.032, 0.31, 2.8], "900 K": [0.0033, 0.026, 0.25, 2.4]}}, "undoped_seebeck_coefficient_microvolt_per_K": {"900 K": 14}, "undoped_seebeck_coefficient_with_scattering_by_density_of_states_microvolt_per_K": {"900 K": 86}, "undoped_seebeck_coefficient_by_axis_microvolt_per_K": {"a": {"900 K": 136}, "b": {"900 K": 43}, "c": {"900 K": -105}}, "undoped_conductivity_over_relaxation_time_1e18_per_ohm_m_s": {"900 K": 0.0019}, "undoped_conductivity_over_relaxation_time_by_axis_1e18_per_ohm_m_s": {"a": {"900 K": 0.0017}, "b": {"900 K": 0.0017}, "c": {"900 K": 0.0022}}, "undoped_carriers_of_each_sign_per_cm3": {"900 K": 3.8e+17}, "fermi_level_below_the_valence_band_top_eV": {"300 K": [-0.16, -0.1, -0.04, 0.03], "600 K": [-0.38, -0.26, -0.14, 0.0], "900 K": [-0.59, -0.42, -0.24, -0.05]}, "conductivity_mass_in_electron_masses": {"300 K": [6.1, 6.1, 6.3, 7.3], "600 K": [8.7, 8.7, 8.8, 9.7], "900 K": [11, 11, 11, 12]}, "seebeck_mass_in_electron_masses": {"300 K": [6.1, 6.1, 6.0, 5.3], "600 K": [4.2, 4.2, 4.2, 3.7], "900 K": [3.3, 3.3, 3.3, 3.0]}, "highest_power_factor_over_relaxation_time_1e10_W_per_m_K2_s": {"300 K": 7.9, "600 K": 8.5, "900 K": 8.4}, "doping_at_that_power_factor_per_cm3": {"300 K": 5e+20, "600 K": 8e+20, "900 K": 9e+20}, "seebeck_coefficient_at_that_power_factor_microvolt_per_K": {"300 K": 187, "600 K": 194, "900 K": 198}, "gap_of_these_bands_eV": 1.35}, "structure": {"origin_choice": 2, "cell": {"a": 8.412, "b": 12.119, "c": 15.658}, "sites": [["K", "16f", 0.125, 0.2728, 0.125], ["C", "16g", 0.125, 0.125, 0.5305], ["C", "32h", 0.0267, 0.3699, 0.922], ["O", "16g", 0.125, 0.125, 0.4513], ["O", "32h", 0.0953, 0.3613, 0.2891]], "relaxed_in": "r²SCAN", "starting_structure": "a measured one from the Crystallography Open Database"}, "ground_state": {"method": "r²SCAN", "program": "dft", "energy_above_hull_meV_per_atom": 264, "magnetic_order": "none"}, "notes_on_the_results": {"notes": ["The undoped crystal's own electrons and holes change the coefficient by 10 μV/K or more up to 10¹⁸ per cm³ at 900 K, and the second set's often at heavier doping and lower temperature too. Those values hang on the gap, and on giving electrons and holes the same relaxation time. r²SCAN usually makes a gap too narrow. HSE06 gives these bands a gap of 1.79 eV.", "The holes are so heavy that they may hop rather than move in bands, which the calculation assumes.", "The bands have a gap of 1.35 eV, against a gap of 1.35 eV without spin–orbit coupling.", "Within 0.3 eV of their top, the valence bands have maxima at a point near k = (0.5, 0, 0) (2 valleys) and at the zone-boundary point k = (0, 0, 1) (one valley, 0.09 eV lower). Here k is in the reciprocal axes of the conventional cell. Valleys with a barrier of under 15 meV between them count as one.", "The undoped values hang on the gap, and the coefficient above all on the assumption that electrons and holes have the same relaxation time. At 300 and 600 K the gap is too wide for the sums to give them."]}, "run_times": {"this_property": ["r²SCAN+SOC single point with band energies, 2 runs (28 atoms, 3×3×3 k-mesh): 21 s (bands at 27 k-points) and 31 s (bands at 40 k-points) on 16 vCPUs (AMD EPYC).", "BoltzTraP2, band interpolation and Boltzmann transport (28 atoms, 8 bands, 27 irreducible k-points): 3 s on 4 vCPUs (Intel Xeon).", "BoltzTraP2, band interpolation and search for valleys (28 atoms, 8 bands, 27 irreducible k-points): 2 s on 4 vCPUs (Intel Xeon).", "Together these used 14 vCPU-minutes."]}}